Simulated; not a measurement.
{"formula": "Fe(IO3)3", "space_group": "P6_3", "property": "band gap and magnetic moments under pressure", "method": {"name": "r²SCAN, from cells of slightly less and more volume with the shape and atoms relaxed, at 0 K", "program": "dft", "known_error": "In our tests of r²SCAN on nine mostly stiff crystals without moments, the gap's dE/d ln V was on average 1.0 eV from the measured one and its dE/dP 7 meV per GPa, though a soft crystal's error per GPa can be many times that, and those tests say nothing of a magnet's slopes."}, "notes": ["The slopes leave out spin–orbit coupling, which can change them.", "The remaining notes are on the crystal's structure and ground state.", "r²SCAN can choose the wrong magnetic order, or give one to a crystal that really has none."], "caution": "Some of these results are doubtful; see the notes after them.", "values": {"gap_slope_with_pressure_meV_per_GPa": -39.9, "gap_slope_with_log_volume_eV": 1.23, "least_direct_gap_slope_with_log_volume_eV": 1.0, "log_moment_slope_with_log_volume": 0.01, "hydrostatic_bulk_modulus_GPa": 30.7}, "measured": ["Measured: bulk modulus 55 GPa (synchrotron powder X-ray diffraction)."], "structure": {"cell": {"a": 9.277, "c": 5.251}, "sites": [["Fe", "2b", "1/3", "2/3", 0], ["I", "6c", 0.0216, 0.3363, 0.3621], ["O", "6c", 0.0503, 0.2229, 0.1112], ["O", "6c", 0.1273, 0.5466, 0.2169], ["O", "6c", 0.1885, 0.7115, 0.7705]], "relaxed_in": "r²SCAN", "starting_structure": "a calculated one from the Materials Project"}, "ground_state": {"method": "r²SCAN", "program": "dft", "energy_above_hull_meV_per_atom": 0, "band_gap_eV": 1.98, "band_gap_with_spin_orbit_eV": 1.97, "magnetic_order": "antiferromagnetic"}, "notes_on_the_results": {"notes": ["With 2% less and more volume (steps of 0.02 in ln V), and the shape and atoms relaxed, in the same magnetic order, the pressure changes by +0.65 and −0.58 GPa, which is a bulk modulus of 30.7 GPa. Each 1% of volume changes a by 0.10% and c by 0.80%.", "The r²SCAN gap changes by −25 meV when squeezed and by +25 meV when stretched, so dE/d ln V is 1.23 eV and dE/dP is −39.9 meV per GPa.", "The least direct gap changes by −20 meV when squeezed and by +20 meV when stretched, so its dE/d ln V is 1.00 eV and its dE/dP is −32.4 meV per GPa.", "The integral of the spin density's size, which is 0.38 μB per atom, changes by −0.03% when squeezed and by +0.03% when stretched, so d ln m/d ln V is 0.01.", "A slope of under 1 eV in the volume is within the method's error, so even its sign is unsure.", "The remaining notes are on the crystal's structure and ground state.", "Without a U, the gap in r²SCAN of a compound with moments on an open d shell can be several times too narrow."]}, "run_times": {"this_property": ["r²SCAN relaxation in a fixed cell, 5 runs (26 atoms, 112 k-points, spin-polarised): from 52 s (3 steps) to 96 s (6 steps) on 16 vCPUs (AMD EPYC), summing to 5.8 min.", "r²SCAN single point with band energies, 3 runs (26 atoms, 112 k-points, bands at 24 k-points, spin-polarised): 32 to 34 s each on 16 vCPUs (AMD EPYC), summing to 99 s.", "Together these used 2.0 vCPU-hours."]}}